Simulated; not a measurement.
{"formula": "Co4NiGa5", "space_group": "P4/mmm", "property": "orbital make-up of the electronic states", "method": {"name": "r²SCAN, with Löwdin's projections of the states", "program": "our DFT code", "known_error": "In our tests on 61 crystals, our DFT code and VASP agreed within 0.05 eV on a centre and 1 point on a share nine times in ten, but another choice of orbitals often changes a share by 10 to 60% of itself, and typically moves a centre by 0.1 eV, or by 0.3 for an early metal's d and 0.7 for a metal's p."}, "notes": ["Our DFT code projects the states on free atoms' orbitals, made orthogonal by Löwdin's method, and our own script averages over energy, so counts and shares are approximate.", "A shell's centre is the mean energy of the middle 80% of its filled states, over all its element's atoms, and its marks are the means around their 10% and 90% points. Its count includes its share of the bonds, so a formally empty shell has one too.", "Energies are from the Fermi level, and states are counted down to −12 eV, or −17 for Ga 4s and Ga 4p. A shell may have gaps between its marks, so its centre is a mean and needn't be a level. Weight in a distant band can pull a mark far out, and the centre too.", "Densities of states are of both spins, and are converged to about 5%, except beside narrow peaks and in dips. Those at the Fermi level are averaged over about 0.1 eV, so beside a steep edge they take in its tail.", "The rest of the states lies in shells that aren't named, such as most elements' outer s, or in no orbital, as between the atoms. Most metals' empty p shells aren't projected on, so their neighbours' counts and shares take in part of that weight.", "The remaining notes are on the crystal's structure and ground state.", "r²SCAN puts the magnetic metals Cr, Fe and Co too low in energy beside many of their compounds, so one that has been made can seem unstable, most of all where that element is among its competing phases.", "r²SCAN can give a metal moments that are too large, or that the real one lacks, and can choose the wrong order."], "caution": "The crystal's structure or ground state is in some doubt; see the notes after the results.", "structure": {"cell": {"a": 2.862, "c": 14.33}, "sites": [["Co", "2g", 0, 0, 0.1991], ["Co", "2g", 0, 0, 0.3999], ["Ni", "1a", 0, 0, 0], ["Ga", "1d", 0.5, 0.5, 0.5], ["Ga", "2h", 0.5, 0.5, 0.1013], ["Ga", "2h", 0.5, 0.5, 0.3007]], "relaxed_in": "r²SCAN", "starting_structure": "a calculated one from the Alexandria database"}, "values": {"filled_shells": {"Co 3d": {"electrons_per_atom": 8.0, "centre_eV": -1.91, "lower_mark_eV": -4.0, "upper_mark_eV": -0.8}, "Ni 3d": {"electrons_per_atom": 8.9, "centre_eV": -2.33, "lower_mark_eV": -4.1, "upper_mark_eV": -1.2}, "Ga 4s": {"electrons_per_atom": 1.0, "centre_eV": -7.89, "lower_mark_eV": -11.0, "upper_mark_eV": -4.5}, "Ga 4p": {"electrons_per_atom": 2.4, "centre_eV": -4.73, "lower_mark_eV": -9.4, "upper_mark_eV": -1.5}}, "states_at_the_fermi_level_per_eV_per_atom": 0.34, "mean_states_per_eV_per_atom_in_ranges_from_the_fermi_level": {"−1.5 to 0 eV": 1.06, "−0.3 to 0 eV": 0.37, "0 to 0.3 eV": 0.32, "0 to 1.5 eV": 0.43}, "shares_at_the_fermi_level_percent": {"Co 3d": 58, "Ga 4p": 20, "Ni 3d": 13, "Ga 4s": 3, "the rest": 7}, "states_at_the_fermi_level_per_eV_per_atom_of_its_element": {"Co 3d": 0.48, "Ni 3d": 0.45, "Ga 4s": 0.018, "Ga 4p": 0.13}}, "ground_state": {"method": "r²SCAN", "program": "our DFT code", "energy_above_hull_meV_per_atom": 16, "magnetic_order": "antiferromagnetic"}, "notes_on_the_results": {"notes": ["Within 1.5 eV of the Fermi level the density of states, per eV and atom and averaged over about 0.1 eV, is highest (2.11) at the lower end of that range. Within 1.5 eV of the Fermi level it is lowest (0.29) at +0.35 eV.", "The remaining notes are on the crystal's structure and ground state.", "In its magnetic order, a distortion strains the crystal by up to 1.7%, which is averaged out in the structure that is given."]}, "run_times": {"this_property": ["Our DFT code, r²SCAN single point with density of states (20 atoms, 252 k-points, 1,320-point k-mesh for the density of states, spin-polarised): 2.9 min on 16 vCPUs (AMD EPYC)."]}}